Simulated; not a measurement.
{"formula": "BiTi4S8", "space_group": "F-43m", "property": "magnetocrystalline anisotropy and orbital moments", "method": {"name": "r²SCAN with spin–orbit coupling, by second variation with a local stand-in for r²SCAN's exchange–correlation kernel in the spins' response", "program": "dft", "known_error": "We haven't tested its orbital moments against measurements."}, "notes": ["These values belong to the calculated collinear order, which may well not be the real one, and another order would have others.", "Orbital moments are means over a site's atoms, within atomic spheres, in second variation, and positive where parallel to the atom's spin.", "The finest k-mesh has 125 points, with 156 empty bands and a smearing of 0.1 eV.", "An element's sites are numbered as they come in the structure.", "The remaining notes are on the crystal's structure and ground state.", "Without a U, r²SCAN can turn an insulating sulfide or selenide with moments into a metal, as r²SCAN did GaV₄S₈ in our tests, though most such metals had no gap in HSE06 either.", "r²SCAN can give a metal moments that are too large, or that the real one lacks, and can choose the wrong order."], "caution": "The crystal's structure or ground state is in some doubt; see the notes after the results.", "structure": {"cell": {"a": 10.39}, "sites": [["Bi", "4a", 0, 0, 0], ["Ti", "16e", 0.3884, 0.3884, 0.3884], ["S", "16e", 0.1448, 0.1448, 0.1448], ["S", "16e", 0.6193, 0.6193, 0.6193]], "relaxed_in": "r²SCAN", "starting_structure": "a calculated one from the Alexandria database"}, "values": {"anisotropy_constant_MJ_per_m3": null, "spin_magnetisation_T": 0.12, "orbital_moments_μB": {"spins along a": {"Ti": -0.016}}}, "ground_state": {"method": "r²SCAN", "program": "dft", "energy_above_hull_meV_per_atom": 95, "magnetic_order": "ferromagnetic"}, "notes_on_the_results": {"notes": ["Spin–orbit coupling is added to the collinear state by second variation. In r²SCAN the spin moments within atomic spheres are Ti 0.59, S1 −0.04, S2 −0.03 μB.", "The crystal and its order are cubic, so to second order in the coupling no direction is favoured. The fourth-order constant that is left isn't calculated. In a metal it is usually some hundredths of a MJ/m³, but can be much more where an atom has a large orbital moment.", "The remaining notes are on the crystal's structure and ground state.", "The Ti ions lie on a symmetry axis and, by a rough count from the net moment, may have their d level partly filled, and no run started from a Jahn–Teller distortion that alternates from ion to ion. So r²SCAN could have missed a gap that needs such a distortion, or an order of the orbitals or charges."]}, "run_times": {"this_property": ["r²SCAN single point with force-theorem magnetic anisotropy (13 atoms, 5×5×5 k-mesh, spin-polarised): 3.2 min on 4 vCPUs (Intel Xeon)."]}}